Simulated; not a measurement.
{"formula": "BaP10", "space_group": "Cmc2_1", "property": "surface energy and band edges", "of": {"face": "(0 1 1)", "terminations": ["2 P, with 2 P at 0.30 Å and Ba at 0.47 Å beneath it as cut", "2 P, with P at 0.18 Å beneath it as cut"]}, "method": {"name": "r²SCAN on a slab, with HSE06 for the band edges that are marked so", "program": "dft", "known_error": "In our tests on ten faces, ionisation energies were on average 0.4 eV off in HSE06 and 0.8 in r²SCAN, and up to 1.1 and 1.7 too low (MgO), and seven faces' affinities 0.3 and 0.4 eV off on average, and up to 0.9 and 1.2; the surface energy is untested."}, "notes": ["The band edges given are the crystal's own.", "Broken P–P bonds may be left dangling, and a face that rebonds can have a far lower energy and other band edges.", "The surface stress is rough: in our test on one face of a metal, it went from 0.8 to 1.9 N/m with the mesh and the thickness.", "The slab's two sides differ, so its energy and stress are their means, and any pair of numbers is in the order of the terminations.", "The slab is bare and stoichiometric. A learned potential (PET-OMat) chose its cut and starting positions, from which r²SCAN relaxed it, with its middle held. A reconstruction may have been missed.", "The remaining notes are on the crystal's structure and ground state.", "The gap in r²SCAN is typically 20 to 30% too narrow, by our tests."], "caution": "Some of these results are doubtful; see the notes after them.", "values": {"mean_surface_energy_J_per_m2": 0.42, "ionisation_energy_eV": [4.99, 5.82], "electron_affinity_eV": [3.52, 4.36], "ionisation_energy_hse06_eV": [5.19, 6.21], "electron_affinity_hse06_eV": [3.25, 4.27], "work_function_eV": [4.47, 5.31], "mean_tensile_surface_stress_averaged_over_directions_N_per_m": 0.2, "outer_atoms_move_out_from_slab_middle_A": [{"P": {"least": -0.03, "greatest": 0.1}}, {"P": -0.11}]}, "structure": {"cell": {"a": 6.485, "b": 12.864, "c": 12.119}, "sites": [["Ba", "4a", 0, 0.1868, 0], ["P", "4a", 0, 0.0682, 0.4482], ["P", "4a", 0, 0.0907, 0.726], ["P", "4a", 0, 0.1879, 0.5779], ["P", "4a", 0, 0.3901, 0.4005], ["P", "4a", 0, 0.4087, 0.2234], ["P", "4a", 0, 0.4471, 0.9404], ["P", "8b", 0.2453, 0.3746, 0.8409], ["P", "8b", 0.2496, 0.0228, 0.1906]], "relaxed_in": "r²SCAN", "starting_structure": "a calculated one from the Materials Project", "slab": {"atoms": 110, "thickness_A": 22.1, "surface_cell": {"a": 6.48, "b": 17.67, "gamma": 90.0}}}, "ground_state": {"method": "r²SCAN", "program": "dft", "energy_above_hull_meV_per_atom": 0, "magnetic_order": "none"}, "notes_on_the_results": {"notes": ["Relaxing forms new P–P bonds of 2.26 Å in place of severed ones.", "It moves P atoms by up to 1.2 Å, so the values are of a face that has rearranged, and may no longer end as it was cut.", "The slab has no gap, because its faces have states of their own or charge passes between them. Moments or a larger reconstruction could open a gap and lower the energy.", "HSE06 was run on a mesh that is coarse for a slab with no gap, so its band edges are less sure.", "The cut breaks 7.9 Ba–P (3.34 to 3.60 Å) and 1.7 P–P (2.19 to 2.20 Å) bonds per nm², besides 0.9 Ba–P (3.93 Å) contacts, for the two new faces together.", "Another cut of this face gives 0.42 J/m², as the mean of its two sides."]}, "run_times": {"this_property": ["The learned potential PET-OMat, first guess at the structure, which DFT may not use (22 atoms): 12 s on 4 vCPUs (AMD EPYC).", "The learned potential PET-OMat, screening and relaxations of candidate slabs, 5 runs (at most 128 atoms): from 63 s (1 face) to 4.8 min (13 faces) on 16 vCPUs, summing to 12 min.", "r²SCAN relaxation in a fixed cell, 9 runs (cell with vacuum): from 30 s (44 atoms, 6 k-points, 7 steps) to 5.5 min (110 atoms, 18 k-points, 7 steps) on 16 vCPUs (AMD EPYC), summing to 16 min.", "r²SCAN single point, 28 runs: from 14 s (44 atoms, 12 k-points) to 6.0 min (110 atoms, 36 k-points, cell with vacuum) on 16 vCPUs (AMD EPYC), summing to 46 min.", "r²SCAN single point, 7 runs: from 19 s (22 atoms, 32 k-points) to 59 s (22 atoms, 80 k-points) on 4 vCPUs (AMD EPYC), summing to 4.1 min.", "r²SCAN single point with band energies, 3 runs (bands at 14 k-points, cell with vacuum): from 75 s (66 atoms, 12 k-points) to 3.4 min (110 atoms, 10 k-points) on 16 vCPUs (AMD EPYC), summing to 5.9 min.", "r²SCAN single point with band energies, 2 runs (22 atoms, bands at 1 k-point): 21 s (24 k-points) and 30 s (75 k-points) on 4 vCPUs (AMD EPYC).", "HSE06 single point with band energies (22 atoms, 75 k-points, bands at 5 k-points): 61 s on 32 vCPUs (AMD EPYC).", "HSE06 single point, 3 runs (cell with vacuum): from 2.3 min (44 atoms, 2 k-points) to 27 min (44 atoms, 6 k-points) on 16 vCPUs (AMD EPYC), summing to 44 min.", "HSE06 single point (66 atoms, 8 k-points, cell with vacuum): 65 min on 32 vCPUs (AMD EPYC).", "Together these used 68 vCPU-hours.", "These runs were for 8 cuts of its faces together."]}}